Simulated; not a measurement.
{"material": "amorphous Sb₄₈Ga₈Te₄₄", "nominal_atomic_percent": {"Ga": 8.0, "Sb": 48.0, "Te": 44.0}, "how_its_cells_were_made": "A learned potential (a NEP) cooled 6 melts of about 100 atoms (starting temperature 1200 K) at 0.7 K/ps, under 0.3 GPa, and another, PET-MAD, annealed them. VASP, in r²SCAN+rVV10 without spin, then relaxed each glass's atoms and volume at 0 K. The melts were cooled under a load, which was chosen to bring six trial glasses near their measured densities. So fast a quench leaves more disorder than a real glass has, and the composition may really crystallise or unmix.", "cell": "Number 2 of 6. One cell's values scatter about the glass's.", "atoms_in_the_cell": {"Ga": 8, "Sb": 48, "Te": 44}, "structure": {"method": "A learned potential's quench, last relaxed in r²SCAN+rVV10 by our DFT code.", "cubic_cell_side_angstrom": 15.07, "positions_angstrom": {"Ga": [[1.34, 7.99, 4.18], [12.44, 8.29, 4.58], [7.86, 13.76, 9.4], [8.21, 1.02, 1.62], [4.4, 12.92, 7.04], [8.84, 1.53, 7.63], [9.69, 8.26, 7.76], [14.24, 14.62, 13.56]], "Sb": [[6.39, 7.93, 6.27], [14.73, 13.93, 2.98], [6.61, 8.3, 10.41], [14.67, 1.2, 6.55], [0.51, 1.73, 2.74], [1.68, 4.03, 10.6], [0.3, 12.25, 7.13], [13.44, 6.16, 12.26], [11.02, 3.13, 14.68], [12.77, 1.72, 8.72], [13.95, 10.29, 14.43], [9.35, 12.17, 10.94], [2.53, 14.35, 10.84], [10.46, 13.27, 0.16], [9.2, 8.61, 11.85], [11.73, 11.36, 1.96], [9.03, 6.0, 13.06], [10.23, 12.95, 3.88], [0.28, 5.06, 6.06], [1.48, 11.72, 11.75], [4.88, 5.75, 8.71], [5.86, 10.71, 11.84], [4.48, 2.1, 11.14], [11.79, 14.94, 2.39], [11.71, 14.11, 8.68], [12.69, 6.41, 15.04], [13.46, 13.87, 5.62], [9.89, 9.22, 1.45], [3.33, 14.53, 13.79], [3.78, 14.61, 3.15], [6.39, 4.26, 10.67], [10.72, 14.66, 11.35], [5.34, 7.13, 2.06], [1.9, 7.2, 13.8], [3.04, 6.6, 10.75], [5.83, 3.79, 14.9], [4.76, 1.34, 8.29], [3.5, 10.49, 13.48], [14.98, 8.66, 12.12], [13.74, 9.5, 7.53], [14.1, 12.85, 9.73], [5.04, 11.04, 3.8], [9.71, 4.76, 10.46], [7.42, 4.11, 3.78], [7.96, 12.57, 13.4], [6.16, 6.05, 12.9], [11.47, 8.83, 14.13], [0.97, 8.02, 9.34]], "Te": [[0.61, 5.66, 3.3], [8.61, 6.22, 6.6], [2.19, 7.22, 6.57], [0.08, 0.68, 11.34], [5.83, 14.01, 5.12], [3.62, 5.12, 0.97], [10.87, 3.08, 7.14], [7.38, 9.41, 4.05], [10.83, 7.08, 2.99], [7.68, 9.92, 8.26], [2.94, 1.82, 0.06], [2.72, 10.35, 9.55], [14.54, 5.06, 9.26], [3.17, 9.02, 2.55], [11.72, 3.24, 11.83], [2.65, 1.67, 4.59], [4.67, 12.38, 0.13], [8.72, 14.06, 6.92], [3.9, 10.48, 6.32], [2.2, 14.33, 7.71], [1.98, 12.62, 3.97], [8.04, 13.47, 2.08], [5.95, 2.08, 2.48], [5.11, 5.68, 4.49], [11.06, 7.31, 9.87], [3.11, 3.64, 7.8], [12.75, 10.3, 10.04], [7.91, 5.35, 1.26], [11.13, 9.97, 6.27], [0.89, 13.24, 14.92], [8.45, 1.19, 10.23], [14.5, 9.81, 4.04], [0.57, 4.69, 13.39], [10.19, 2.1, 2.92], [6.71, 2.92, 6.97], [12.47, 12.73, 13.02], [5.35, 13.06, 9.48], [13.5, 2.72, 4.53], [5.99, 0.27, 12.64], [12.98, 6.66, 6.61], [8.79, 1.5, 14.14], [13.43, 1.64, 15.02], [7.4, 9.8, 14.15], [15.0, 7.87, 0.79]]}}, "density": {"method": "The volume that VASP's r²SCAN+rVV10 gave after the learned potential's quench.", "known_error": "It was about 4% under the measured density in 32 chalcogenide glasses and films.", "g_per_cm3": 5.83}, "thermal_conductivity": {"method": "Calculated by the harmonic theory of Allen and Feldman, in r²SCAN+rVV10 without spin, by our plane-wave PAW DFT code. That relaxed the cell's atoms again at its volume, to 0.003 eV/Å, and found its force constants by perturbation theory, at 420 eV and Γ. They were interpolated to 4×4×4 wavevectors. The long-ranged forces of the Born charges are left out in this cell, where the filled and empty levels at that k-point, which may be a defect's, lie within 0.5 eV, and the levels there are smeared by 0.05 eV. A mode's diffusivity sums its couplings to the others by the heat flux, and we gave that sum's delta function a Gaussian's standard deviation of 0.28 meV, which is four spacings of the lower half of the modes. The modes have Bose–Einstein statistics, and the structure is frozen at every temperature. Anharmonicity, the long free paths of sound waves, any electrons' heat and a film's interfaces are left out.", "known_error": "It usually reads low, and it failed its check on changes. For about 35 chalcogenide glasses and films at room temperature, it gave a median of about 0.75 of the measured value, and 0.6 to 1.15 for eight in ten. Most bulk selenides read about 0.7, as did Ge₂Sb₂Te₅, the best-measured film, while one laboratory's films and two Te-rich glasses mostly read high. It followed the changes among bulk Ge–Ga–Se glasses, but among like tellurides it did worse than assuming none. Other temperatures are unchecked, and many such glasses soften or crystallise below 600 K.", "at_300_k_w_per_m_k": 0.141, "along_x_y_and_z_at_300_k_w_per_m_k": [0.158, 0.129, 0.138], "by_temperature_w_per_m_k": {"100 K": 0.133, "150 K": 0.138, "200 K": 0.14, "250 K": 0.141, "300 K": 0.141, "400 K": 0.142, "500 K": 0.142, "600 K": 0.142}}, "run_times": ["r²SCAN+rVV10 relaxation, perturbation theory and Allen–Feldman sums in our DFT code (100 atoms): 4,400 s on 16 vCPUs (AMD EPYC)."]}